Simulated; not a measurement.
{"formula": "Rb3KMg2F9", "space_group": "P-3m1", "property": "band gap", "method": {"name": "HSE06, without phonons or spin–orbit coupling", "program": "dft", "known_error": "In our tests HSE06 and r²SCAN disagreed on which magnets are half-metals, as on Co₂MnSi and Co₂FeSi, and we have no test of one spin's gap against measurement."}, "notes": ["HSE06 exaggerates a metal's splitting of the spins, and can make a half-metal of one that really has no such gap, or no moments.", "The calculation keeps the crystal's symmetry, so it could miss a gap that needs orbitals or charges to order, or atoms to pair.", "The remaining notes are on the crystal's structure and ground state.", "r²SCAN can give a metal moments that are too large, or that the real one lacks, and can choose the wrong order."], "caution": "The crystal's structure or ground state is in some doubt; see the notes after the results.", "structure": {"cell": {"a": 5.957, "c": 7.782}, "sites": [["Rb", "1a", 0, 0, 0], ["Rb", "2d", "1/3", "2/3", 0.3275], ["K", "1b", 0, 0, 0.5], ["Mg", "2d", "1/3", "2/3", 0.8622], ["F", "3e", 0.5, 0, 0], ["F", "6i", 0.1832, 0.8168, 0.7077]], "relaxed_in": "r²SCAN", "starting_structure": "a calculated one from the Alexandria database"}, "values": {"band_gap_eV": 0.0, "gap_of_one_spin_eV": 9.12, "sizes_of_the_largest_moments_within_atomic_spheres_μB": {"F": 0.16}}, "ground_state": {"method": "r²SCAN", "program": "dft", "energy_above_hull_meV_per_atom": 65, "band_gap_eV": 0.0, "magnetic_order": "ferromagnetic", "kind_of_order_is_decided_in_this_method": false}, "notes_on_the_results": {"notes": ["It is a half-metal in HSE06: the majority spin has a gap of 9.12 eV, with the Fermi level about 0.7 eV above the gap's lower edge.", "In r²SCAN it is a half-metal too.", "The remaining notes are on the crystal's structure and ground state.", "The magnetic order is undecided, since a rougher run with opposed spins, which are slight within the atomic spheres, ended near or below parallel spins and wasn't followed up.", "The ground state's Fermi level lies less than 0.1 eV below a gap of about 7.5 eV, with 1 hole between them for every 15 atoms. The crystal's carriers and moments are those of holes in its anions' p bands. A functional without exact exchange spreads such holes too far, and so can a hybrid on the same symmetric structure. A real crystal would probably trap them, on single anions or in bonds between two, and not be a magnetic metal."]}, "run_times": {"this_property": ["HSE06 single point with band energies (15 atoms, 100 k-points, bands at 4 k-points, spin-polarised): 2.3 min on 16 vCPUs (Intel Xeon)."]}}